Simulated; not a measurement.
{"formula": "C15H15CuN2O6P", "space_group": "P-1", "property": "Bader charges", "method": {"name": "r²SCAN+rVV10, with Bader's analysis of the density", "program": "our DFT code", "known_error": "In our tests on over 100 crystals, our DFT code's and VASP's mean charges of an element differed by 0.01 e in the median, and by about 0.3 e at most, in perchlorates, where our DFT code's match a calculation with all the electrons."}, "notes": ["Sites are numbered by element in the order of the structure's list, and are given only where an element's atoms differ by 0.05 e or more.", "A Bader charge is not an oxidation state: in a salt it's usually smaller, and in an alloy it also counts how the atoms share the space.", "Our own script averages the atoms' charges, and gives any maximum of the density on a bond between two like atoms of a non-metal or metalloid to those atoms.", "The remaining notes are on the crystal's structure and ground state.", "r²SCAN binds monovalent Cu in oxides too weakly against divalent Cu and the metal, by about 0.1 eV for each Cu atom in our test against measurement. So it makes Cu₂O unstable against CuO and Cu, though the real one is stable.", "Without a U, the gap in r²SCAN+rVV10 of a compound with moments on an open d shell can be several times too narrow.", "r²SCAN+rVV10 can choose the wrong magnetic order, or give one to a crystal that really has none."], "caution": "The crystal's structure or ground state is in some doubt; see the notes after the results.", "values": {"mean_charges_e": {"N": -1.32, "H": 0.2, "Cu": 1.22, "C": 0.2, "P": 3.66, "O": -1.38}, "charges_of_unlike_sites_e": {"H1": 0.11, "H2": 0.11, "H3": 0.11, "H4": 0.63, "H5": 0.66, "H6": 0.62, "H7": 0.05, "H8": 0.1, "H9": 0.03, "H10": 0.12, "H11": 0.09, "H12": 0.05, "H13": 0.11, "H14": 0.14, "H15": 0.04, "C1": 0.57, "C2": -0.02, "C3": 0.54, "C4": 0.51, "C5": -0.03, "C6": 0.51, "C7": 0.0, "C8": -0.66, "C9": 0.0, "C10": 0.01, "C11": 1.69, "C12": -0.01, "C13": -0.04, "C14": -0.02, "C15": 0.0, "O1": -1.54, "O2": -1.49, "O3": -1.48, "O4": -1.26, "O5": -1.23, "O6": -1.27}, "mean_basin_volumes_Å3": {"N": 13.1, "H": 5.4, "Cu": 10.4, "C": 9.8, "P": 3.4, "O": 17.1}}, "structure": {"cell": {"a": 7.68, "b": 10.224, "c": 11.447, "alpha": 111.61, "beta": 95.01, "gamma": 109.78}, "sites": [["N", "2i", 0.0732, 0.0685, 0.3264], ["N", "2i", 0.1537, 0.3646, 0.413], ["H", "2i", 0.0739, 0.1519, 0.8135], ["H", "2i", 0.0583, 0.7297, 0.3046], ["H", "2i", 0.1121, 0.5402, 0.3876], ["H", "2i", 0.1913, 0.1168, 0.0464], ["H", "2i", 0.1317, 0.4521, 0.9464], ["H", "2i", 0.1833, 0.277, 0.0952], ["H", "2i", 0.2415, 0.8914, 0.0796], ["H", "2i", 0.2953, 0.9005, 0.5218], ["H", "2i", 0.2681, 0.7564, 0.1323], ["H", "2i", 0.3306, 0.7423, 0.605], ["H", "2i", 0.4443, 0.5528, 0.2228], ["H", "2i", 0.4741, 0.8467, 0.9376], ["H", "2i", 0.4821, 0.1685, 0.6938], ["H", "2i", 0.4989, 0.6645, 0.7441], ["H", "2i", 0.4888, 0.2724, 0.9961], ["Cu", "2i", 0.0132, 0.8116, 0.7525], ["C", "2i", 0.0273, 0.9186, 0.28], ["C", "2i", 0.1047, 0.8534, 0.3476], ["C", "2i", 0.1875, 0.5123, 0.4532], ["C", "2i", 0.1998, 0.1611, 0.4424], ["C", "2i", 0.2342, 0.9467, 0.4657], ["C", "2i", 0.2414, 0.3207, 0.49], ["C", "2i", 0.2864, 0.1064, 0.5166], ["C", "2i", 0.2758, 0.7903, 0.052], ["C", "2i", 0.3099, 0.6232, 0.5727], ["C", "2i", 0.368, 0.4244, 0.6114], ["C", "2i", 0.3697, 0.0364, 0.8654], ["C", "2i", 0.4008, 0.58, 0.652], ["C", "2i", 0.4173, 0.2138, 0.6386], ["C", "2i", 0.4558, 0.3665, 0.6845], ["C", "2i", 0.4725, 0.8263, 0.0249], ["P", "2i", 0.0934, 0.6375, 0.9126], ["O", "2i", 0.0987, 0.3946, 0.0523], ["O", "2i", 0.1038, 0.6757, 0.7969], ["O", "2i", 0.1474, 0.494, 0.8781], ["O", "2i", 0.2026, 0.2037, 0.1259], ["O", "2i", 0.206, 0.9953, 0.8939], ["O", "2i", 0.3973, 0.9719, 0.7585]], "relaxed_in": "r²SCAN+rVV10", "starting_structure": "a measured one from the Crystallography Open Database"}, "ground_state": {"method": "r²SCAN+rVV10", "program": "our DFT code", "energy_above_hull_meV_per_atom": 185, "magnetic_order": "ferromagnetic", "kind_of_order_is_decided_in_this_method": false}, "notes_on_the_results": {"notes": ["The basins leave out 3% of the cell, where the density is under 0.001 electrons per bohr³.", "The remaining notes are on the crystal's structure and ground state.", "Its volume ends 5% smaller than in the measured structure from which it began. The calculation leaves out thermal and zero-point expansion.", "The magnetic order is undecided, since the lowest states are too close to rank with confidence."]}, "run_times": {"this_property": ["Our DFT code, r²SCAN+rVV10 single point with Bader charges (80 atoms, 60 k-points, spin-polarised): 5.8 min on 16 vCPUs (Intel Xeon)."]}}